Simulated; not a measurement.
{"formula": "PaHSe2", "space_group": "R3m", "property": "spin–orbit splittings at the band edges", "method": {"name": "r²SCAN with spin–orbit coupling", "program": "dft", "known_error": "In our tests on 11 semiconductors with no atom heavier than tellurium, r²SCAN's split-off energies were typically 5% under the measured ones (in Carrier and Wei, arXiv:cond-mat/0403409), while its gaps are usually too narrow, and its spin splittings have had only one test against measurement (Sakano et al., arXiv:1205.3005)."}, "notes": ["The bands, and so the gap, were made self-consistent with spin–orbit coupling, with no atom moved.", "Coordinates of k are in the reciprocal axes of the conventional cell.", "The remaining notes are on the crystal's structure and ground state.", "Few compounds of Pa have been made, so a missing competing phase is likelier than usual.", "The gap in r²SCAN+rVV10 is typically 20 to 30% too narrow, by our tests.", "With spin–orbit coupling a gap in r²SCAN+rVV10 is usually too narrow, so it needn't be nearer the real one than the gap without."], "structure": {"cell": {"a": 3.874, "c": 19.922}, "sites": [["Pa", "3a", 0, 0, 0], ["H", "3a", 0, 0, 0.3334], ["Se", "3a", 0, 0, 0.5777], ["Se", "3a", 0, 0, 0.7557]], "relaxed_in": "r²SCAN+rVV10", "starting_structure": "a calculated one from the Alexandria database"}, "values": {"r²SCAN_gap_without_the_coupling_eV": 1.38, "r²SCAN_gap_with_the_coupling_eV": 1.24, "valence_top_at": "near k = (0.08, 0.08, 0)", "conduction_bottom_at": "near k = (0.33, 0.33, 0.5)", "valence_spin_splitting_meV": 17, "conduction_spin_splitting_meV": 97}, "ground_state": {"method": "r²SCAN+rVV10", "program": "dft", "energy_above_hull_meV_per_atom": 0, "magnetic_order": "none"}, "notes_on_the_results": {"notes": ["Without the coupling, neither edge is a threefold level that lies clear of the other bands, so no split-off energy is given.", "Spins at the valence edge: the band's two branches lie 17 meV apart. The edge is a valley away from the k-points at which time reversal makes them meet, so it has no linear coefficient.", "Spins at the conduction edge: the band's two branches lie 97 meV apart. The edge is a valley away from the k-points at which time reversal makes them meet, so it has no linear coefficient. Of such points the band comes nearest to the edge at the zone-boundary point k = (0, 0.5, 1), 144 meV higher, near which its branches part by 2αk, with α of 0.18 eV Å along [1 0 0] and next to nothing across it."]}, "run_times": {"this_property": ["r²SCAN single point, 2 runs (4 atoms): 6 s (108 k-points) and 8 s (500 k-points) on 4 vCPUs (AMD EPYC).", "r²SCAN single point with band energies, 3 runs (4 atoms, 108 k-points): from 6 s (bands at 28 k-points) to 9 s (bands at 90 k-points) on 4 vCPUs (AMD EPYC), summing to 22 s.", "r²SCAN+SOC single point with band energies (4 atoms, 108 k-points, with a search for the band edges over many further k-points): 10 s on 16 vCPUs (AMD EPYC).", "Together these used 5.1 vCPU-minutes."]}}